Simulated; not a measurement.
{"material": "TiAl(101) on Si-ended W₅Si₃(110) (W₅Si₃ structure)", "family": "metal films on ceramics with which they would react", "design": {"metal": "TiAl(101)", "substrate": "W5Si3(110):Si"}, "interface": "TiAl(101) on Si-ended W₅Si₃(110) (W₅Si₃ structure)", "metal_structure": "L1₀", "model": "A clean film on a clean face, at 0 K. It is strained to a common cell with at least six of its atoms to a layer, and never to a smaller one or a multiple of that, even where the two lattices match, so it usually meets the face at many different sites. The work of adhesion is the work to part them, or twice the metal's surface energy if that is less. The contact angle follows from it by the Young–Dupré equation.", "method": "r²SCAN+rVV10 with PAW at 450 eV, in the DFT code. The learned potential PET-MAD searched for the face's reconstruction and the film's placing, and DFT relaxed the lowest that it found, with the ceramic's lower half held and the film's outer layers rigid. There is no dipole correction. Each material's crystal and surface energy, and an insulator's band edges, were calculated once beforehand, and aren't among this design's timed runs.", "check_against_measurements": {"summary": "This method failed its check. On 45 pairs that would react, changes in the work of adhesion were 1.3 J/m² from those of liquid drops, mostly read at second hand, where 0.45 was allowed and predicting none gives 0.94. Under half of the large changes had the right sign. The drops' works were divided by 0.78, for temperature. A real drop lies on the products of its reaction, while this film lies on the unreacted crystal. The angle was not scored, and the height and any barrier are unchecked.", "properties": {}}, "warnings": ["This face's ending names its highest atoms, or an ionic crystal's highest cation, which needn't make up its whole outer plane.", "The film is perfectly ordered, and none of its elements is let gather at a face. Its contact angle is only formal."], "work_of_adhesion_J_per_m2": 3.5, "work_to_part_J_per_m2": 3.5, "work_to_part_before_sides_relax_J_per_m2": 4.0, "work_to_part_by_PET_MAD_J_per_m2": 2.85, "given_back_as_sides_relax_J_per_m2": {"film": 0.39, "ceramic": 0.11}, "contact_angle_degrees": 45, "metal_surface_energy_J_per_m2": 2.05, "ceramic_surface_energy_mean_of_both_faces_J_per_m2": 2.75, "first_layer_above_highest_ceramic_atom_angstrom": 1.74, "first_layer_to_nearest_ceramic_atom": {"Al–W": {"least_angstrom": 2.81, "mean_angstrom": 3.23, "film_atoms": 5, "film_atoms_near_the_least": 3, "near_means_within_angstrom": 0.35}, "Al–Si": {"least_angstrom": 2.48, "mean_angstrom": 2.85, "film_atoms": 5, "film_atoms_near_the_least": 2, "near_means_within_angstrom": 0.35}, "Ti–W": {"least_angstrom": 2.89, "mean_angstrom": 3.16, "film_atoms": 5, "film_atoms_near_the_least": 3, "near_means_within_angstrom": 0.35}, "Ti–Si": {"least_angstrom": 2.46, "mean_angstrom": 2.71, "film_atoms": 5, "film_atoms_near_the_least": 4, "near_means_within_angstrom": 0.35}}, "in_the_top_angstrom_of_a_cell_of_the_bare_face": "3 Si", "area_angstrom2": 66.9, "film_principal_strains": [-0.0005, -0.0323], "angle_as_laid_between_film_shortest_in_plane_bond_and_face_shortest_repeat_degrees": 90.0, "k_mesh": [5, 2, 1], "crystals": ["W₅Si₃ is indexed in I4/mcm, with a = 9.601 Å, c = 4.930 Å, as DFT relaxed it. It started from the Materials Project's entry mp-31219, which PET-MAD relaxed first.", "TiAl is indexed in P4/mmm, with a = 2.806 Å, c = 4.057 Å, as DFT relaxed it. It started from the Materials Project's entry mp-1953, which PET-MAD relaxed first."], "structure_relaxed_by_PET_MAD": {"cell_angstrom": [[1.683, 4.634, 0.0], [-12.762, 4.634, 0.0], [0.0, 0.0, 32.362]], "elements": ["W", "W", "W", "W", "Si", "Si", "W", "W", "W", "W", "Si", "Si", "Si", "Si", "W", "W", "W", "W", "W", "W", "W", "W", "Si", "Si", "W", "W", "W", "W", "Si", "Si", "Si", "Si", "W", "W", "W", "W", "Si", "Si", "W", "W", "W", "W", "Si", "Si", "Si", "Si", "W", "W", "W", "W", "W", "W", "W", "W", "Si", "Si", "W", "W", "W", "W", "Si", "Si", "Si", "Si", "Ti", "Ti", "Ti", "Ti", "Ti", "Al", "Al", "Al", "Al", "Al", "Ti", "Ti", "Ti", "Ti", "Ti", "Al", "Al", "Al", "Al", "Al", "Ti", "Ti", "Ti", "Ti", "Ti", "Al", "Al", "Al", "Al", "Al", "Ti", "Ti", "Ti", "Ti", "Ti", "Al", "Al", "Al", "Al", "Al"], "positions_angstrom": [[-3.563, 3.916, 5.769], [-9.102, 8.55, 5.769], [-1.138, 3.035, 5.77], [-6.678, 7.67, 5.77], [-1.508, 5.792, 5.5], [-8.73, 5.792, 5.5], [0.759, 4.969, 6.568], [-6.464, 4.969, 6.568], [-3.773, 6.614, 6.569], [-10.995, 6.614, 6.569], [-4.51, 4.259, 7.984], [-10.05, 8.893, 7.984], [-0.186, 2.692, 7.984], [-7.409, 2.692, 7.984], [-2.771, 2.309, 7.965], [-8.311, 6.944, 7.965], [-1.925, 4.643, 7.967], [-9.147, 4.643, 7.967], [-3.745, 6.605, 9.3], [-10.968, 6.605, 9.3], [-0.952, 0.346, 9.299], [-6.492, 4.98, 9.299], [-3.19, 1.16, 10.248], [-8.729, 5.794, 10.248], [-1.062, 3.008, 10.334], [-8.284, 3.008, 10.334], [-3.636, 3.943, 10.335], [-9.176, 8.577, 10.335], [1.262, 3.476, 11.352], [-5.96, 3.476, 11.352], [0.421, 1.159, 11.352], [-5.119, 5.793, 11.352], [-2.791, 6.26, 12.368], [-10.013, 6.257, 12.371], [-1.904, 0.693, 12.369], [-7.445, 5.326, 12.373], [-2.348, 3.479, 12.475], [-9.574, 3.47, 12.476], [-0.099, 2.661, 13.381], [-5.641, 7.294, 13.382], [-4.598, 4.295, 13.384], [-11.82, 4.292, 13.385], [-3.653, 6.573, 14.778], [-10.878, 6.568, 14.784], [0.639, 5.013, 14.778], [-6.583, 5.009, 14.784], [-1.928, 4.635, 14.781], [-9.151, 4.631, 14.774], [-2.768, 2.326, 14.771], [-8.312, 6.946, 14.777], [-4.528, 4.27, 16.098], [-10.083, 8.899, 16.107], [-0.167, 2.687, 16.097], [-5.7, 7.308, 16.107], [-2.339, 3.496, 17.245], [-7.89, 8.109, 17.152], [-1.935, 0.727, 17.172], [-7.482, 5.33, 17.177], [-2.746, 6.266, 17.175], [-9.983, 6.24, 17.178], [0.394, 1.14, 18.064], [-5.09, 5.776, 18.066], [-11.535, 8.116, 18.066], [-5.952, 3.445, 18.064], [-10.098, 14.105, 20.102], [-12.642, 14.916, 19.782], [-15.112, 15.925, 20.101], [-17.641, 16.876, 19.392], [-20.308, 17.844, 19.393], [-9.529, 11.307, 20.084], [-12.157, 12.191, 19.835], [-14.766, 13.136, 19.827], [-17.346, 14.145, 20.082], [-19.826, 15.023, 19.676], [-11.192, 10.952, 22.284], [-13.763, 11.828, 22.165], [-16.295, 12.806, 22.284], [-18.912, 13.626, 22.178], [-21.419, 14.536, 22.179], [-9.053, 12.759, 22.26], [-11.662, 13.69, 22.256], [-14.18, 14.604, 22.256], [-16.777, 15.564, 22.259], [-19.322, 16.409, 22.002], [-10.67, 12.387, 24.554], [-13.223, 13.314, 24.554], [-15.775, 14.241, 24.554], [-18.328, 15.168, 24.554], [-20.88, 16.094, 24.554], [-8.553, 14.24, 24.554], [-11.105, 15.167, 24.554], [-13.658, 16.094, 24.554], [-16.21, 17.021, 24.554], [-18.762, 17.948, 24.554], [-10.126, 13.887, 26.862], [-12.678, 14.814, 26.862], [-15.231, 15.74, 26.862], [-17.783, 16.667, 26.862], [-20.335, 17.594, 26.862], [-9.691, 11.106, 26.862], [-12.244, 12.033, 26.862], [-14.796, 12.96, 26.862], [-17.348, 13.887, 26.862], [-19.901, 14.814, 26.862]]}, "structure_relaxed_by_DFT": {"cell_angstrom": [[1.683, 4.634, 0.0], [-12.762, 4.634, 0.0], [0.0, 0.0, 32.362]], "elements": ["W", "W", "W", "W", "Si", "Si", "W", "W", "W", "W", "Si", "Si", "Si", "Si", "W", "W", "W", "W", "W", "W", "W", "W", "Si", "Si", "W", "W", "W", "W", "Si", "Si", "Si", "Si", "W", "W", "W", "W", "Si", "Si", "W", "W", "W", "W", "Si", "Si", "Si", "Si", "W", "W", "W", "W", "W", "W", "W", "W", "Si", "Si", "W", "W", "W", "W", "Si", "Si", "Si", "Si", "Ti", "Ti", "Ti", "Ti", "Ti", "Al", "Al", "Al", "Al", "Al", "Ti", "Ti", "Ti", "Ti", "Ti", "Al", "Al", "Al", "Al", "Al", "Ti", "Ti", "Ti", "Ti", "Ti", "Al", "Al", "Al", "Al", "Al", "Ti", "Ti", "Ti", "Ti", "Ti", "Al", "Al", "Al", "Al", "Al"], "positions_angstrom": [[-3.563, 3.916, 5.769], [-9.102, 8.55, 5.769], [-1.138, 3.035, 5.77], [-6.678, 7.67, 5.77], [-1.508, 5.792, 5.5], [-8.73, 5.792, 5.5], [0.759, 4.969, 6.568], [-6.464, 4.969, 6.568], [-3.773, 6.614, 6.569], [-10.995, 6.614, 6.569], [-4.51, 4.259, 7.984], [-10.05, 8.893, 7.984], [-0.186, 2.692, 7.984], [-7.409, 2.692, 7.984], [-2.771, 2.309, 7.965], [-8.311, 6.944, 7.965], [-1.925, 4.643, 7.967], [-9.147, 4.643, 7.967], [-3.745, 6.605, 9.3], [-10.968, 6.605, 9.3], [-0.952, 0.346, 9.299], [-6.492, 4.98, 9.299], [-3.19, 1.16, 10.248], [-8.729, 5.794, 10.248], [-1.062, 3.008, 10.334], [-8.284, 3.008, 10.334], [-3.636, 3.943, 10.335], [-9.176, 8.577, 10.335], [1.262, 3.476, 11.352], [-5.96, 3.476, 11.352], [0.421, 1.159, 11.352], [-5.119, 5.793, 11.352], [-2.794, 6.26, 12.373], [-10.022, 6.26, 12.367], [-1.905, 0.691, 12.373], [-7.44, 5.322, 12.368], [-2.344, 3.488, 12.48], [-9.575, 3.466, 12.471], [-0.106, 2.661, 13.364], [-5.638, 7.29, 13.361], [-4.593, 4.29, 13.364], [-11.824, 4.291, 13.361], [-3.652, 6.571, 14.765], [-10.882, 6.564, 14.764], [0.636, 5.014, 14.765], [-6.585, 5.004, 14.764], [-1.929, 4.634, 14.788], [-9.154, 4.625, 14.746], [-2.767, 2.324, 14.765], [-8.314, 6.938, 14.751], [-4.527, 4.273, 16.085], [-10.087, 8.89, 16.065], [-0.167, 2.69, 16.085], [-5.703, 7.298, 16.065], [-2.342, 3.494, 17.223], [-7.896, 8.091, 17.12], [-1.908, 0.713, 17.154], [-7.514, 5.323, 17.183], [-2.778, 6.274, 17.154], [-9.965, 6.213, 17.183], [0.411, 1.112, 18.028], [-5.115, 5.788, 18.038], [-11.506, 8.108, 18.038], [-5.983, 3.434, 18.028], [-10.093, 14.11, 20.066], [-12.641, 14.913, 19.695], [-15.111, 15.932, 20.066], [-17.659, 16.862, 19.339], [-20.304, 17.822, 19.339], [-9.532, 11.283, 20.044], [-12.149, 12.184, 19.757], [-14.77, 13.135, 19.758], [-17.355, 14.124, 20.044], [-19.835, 14.991, 19.67], [-11.174, 10.981, 22.241], [-13.756, 11.844, 22.091], [-16.29, 12.839, 22.241], [-18.919, 13.622, 22.144], [-21.417, 14.528, 22.145], [-9.05, 12.771, 22.203], [-11.66, 13.712, 22.198], [-14.165, 14.622, 22.198], [-16.77, 15.575, 22.203], [-19.319, 16.414, 21.951], [-10.66, 12.416, 24.493], [-13.212, 13.342, 24.493], [-15.764, 14.269, 24.493], [-18.317, 15.196, 24.493], [-20.869, 16.123, 24.493], [-8.542, 14.269, 24.493], [-11.094, 15.196, 24.493], [-13.647, 16.123, 24.493], [-16.199, 17.05, 24.493], [-18.752, 17.977, 24.493], [-10.115, 13.915, 26.801], [-12.667, 14.842, 26.801], [-15.22, 15.769, 26.801], [-17.772, 16.696, 26.801], [-20.324, 17.623, 26.801], [-9.68, 11.135, 26.801], [-12.233, 12.062, 26.801], [-14.785, 12.988, 26.801], [-17.337, 13.915, 26.801], [-19.89, 14.842, 26.801]]}, "notes_on_the_results": {"warnings": ["By PET-MAD's energies of known phases, these two would react, by 0.12 eV an atom. This is their contact before any new phase has grown."]}, "run_times": ["search of a film's placings with PET-MAD (104 atoms): 65 s on 16 vCPUs (AMD EPYC).", "r²SCAN+rVV10 relaxation of a slab, 5 runs (40 to 104 atoms): 38 to 299 s each on 16 vCPUs (AMD EPYC, Intel Xeon)."]}